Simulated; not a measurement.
{"formula": "Ca2PdAlO6", "space_group": "P2_1/c", "property": "plasma frequency and Fermi velocity", "method": {"name": "r²SCAN", "program": "The DFT code and BoltzTraP2 26.3.1", "known_error": "In our tests on 28 metals, its plasma frequencies missed the measured ones by 13% in the median and were mostly too high, most of all in the magnets Fe and FeSn, at 1.7 and 2.6 times the measured."}, "notes": ["BoltzTraP2 interpolated the bands from 275 irreducible k-points. The sums over the Fermi surface are at 300 K, without spin–orbit coupling. The plasma frequency is Drude's, unscreened. All electrons are taken to have one mean free path λ, which isn't calculated. Correlations that make electrons heavier are left out."], "caution": "The crystal's structure or ground state is in some doubt; see the notes after the results.", "values": {"plasma_frequency_eV": 1.61, "rms_fermi_velocity_1e5_m_per_s": 1.49, "resistivity_times_mean_free_path_1e-16_ohm_m2": 30.3, "lowest_plasma_frequency_eV": 1.58, "highest_plasma_frequency_eV": 1.67, "resistivity_times_mean_free_path_along_best_axis_1e-16_ohm_m2": 28.6, "resistivity_times_mean_free_path_along_worst_axis_1e-16_ohm_m2": 31.4}, "structure": {"cell": {"a": 5.308, "b": 5.387, "c": 9.193, "beta": 125.19}, "sites": [["Ca", "4e", 0.2394, 0.0485, 0.7498], ["Pd", "2a", 0, 0, 0], ["Al", "2d", 0.5, 0, 0.5], ["O", "4e", 0.1685, 0.2009, 0.4585], ["O", "4e", 0.2576, 0.7126, 0.457], ["O", "4e", 0.3376, 0.0173, 0.256]], "relaxed_in": "r²SCAN", "starting_structure": "a calculated one from the Alexandria database"}, "ground_state": {"method": "r²SCAN", "program": "dft", "energy_above_hull_meV_per_atom": 75, "magnetic_order": "none", "kind_of_order_is_decided_in_this_method": false}, "notes_on_the_results": {"notes": ["The plasma frequency is 1.67 eV at 6° from the normal to the ab plane, 1.59 along b and 1.58 at 6° from a, with a root mean square of 1.61. On their own k-mesh, these sums have 0.48 states per eV and atom at the Fermi level.", "The resistivity times λ is 28.6 × 10⁻¹⁶ Ω m² at 12° from the normal to the ab plane, 31.0 along b and 31.4 at 12° from a, with a harmonic mean of 30.3.", "The remaining notes are on the crystal's structure and ground state.", "The magnetic order is undecided, since the lowest states are too close to rank with confidence."]}, "run_times": {"this_property": ["r²SCAN single point with band energies, 3 runs (20 atoms, 216 k-points): from 16 s (bands at 104 k-points) to 22 s (bands at 275 k-points) on 16 vCPUs (AMD EPYC), summing to 57 s.", "BoltzTraP2, band interpolation and Boltzmann transport, 2 runs (20 atoms, 6 bands): 3 s (104 irreducible k-points) and 3 s (275 irreducible k-points) on 4 vCPUs (AMD EPYC).", "Together these used 16 vCPU-minutes."]}}